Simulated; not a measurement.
{"formula": "La2MoO5", "space_group": "I4/m", "property": "Bader charges", "method": {"name": "r²SCAN+U (U = 2.7 eV on Mo), with Bader's analysis of the density", "program": "our DFT code", "known_error": "In our tests on over 100 crystals, our DFT code's and VASP's mean charges of an element differed by 0.01 e in the median, and by about 0.3 e at most, in perchlorates, where our DFT code's match a calculation with all the electrons."}, "notes": ["Sites are numbered by element in the order of the structure's list, and are given only where an element's atoms differ by 0.05 e or more.", "A Bader charge is not an oxidation state: in a salt it's usually smaller, and in an alloy it also counts how the atoms share the space.", "Our own script averages the atoms' charges, and gives any maximum of the density on a bond between two like atoms of a non-metal or metalloid to those atoms.", "The remaining notes are on the crystal's structure and ground state.", "The gap in r²SCAN+U may be too narrow, but a U on Mo or W can also open a gap in a crystal that is really a metal.", "r²SCAN+U can choose the wrong magnetic order, or give one to a crystal that really has none.", "A U can give moments to a compound with one d electron that really has none, as it does the metal SrVO₃, and VO₂, whose ions really pair."], "caution": "The crystal's structure or ground state is in some doubt; see the notes after the results.", "values": {"mean_charges_e": {"La": 2.2, "Mo": 1.99, "O": -1.28}, "charges_of_unlike_sites_e": {"O1": -1.36, "O2": -1.26}, "mean_basin_volumes_Å3": {"La": 18.4, "Mo": 13.0, "O": 14.4}}, "structure": {"cell": {"a": 8.944, "c": 6.094}, "sites": [["La", "8h", 0.109, 0.321, 0], ["Mo", "4e", 0, 0, 0.2985], ["O", "4d", 0, 0.5, 0.25], ["O", "16i", 0.0936, 0.8122, 0.2342]], "relaxed_in": "r²SCAN+U (U = 2.7 eV on Mo)", "starting_structure": "a calculated one from the Open Quantum Materials Database"}, "ground_state": {"method": "r²SCAN+U", "program": "our DFT code", "energy_above_hull_meV_per_atom": 97, "magnetic_order": "antiferromagnetic"}, "notes_on_the_results": {"notes": ["The remaining notes are on the crystal's structure and ground state.", "A U works against bonds between atoms of Mo or W, and favours moments in their place: in our tests with r²SCAN, it removed the pairs of MoO₂'s measured structure, and took the real La₂Mo₂O₇ from 9 to 67 meV per atom above the hull. This crystal has such bonds, so its energy above the hull is probably too high. Here such atoms have moments and lie near enough to bond, so those moments, the structure and any gap may be false."]}, "run_times": {"this_property": ["Our DFT code, r²SCAN+U single point with Bader charges (32 atoms, 108 k-points, spin-polarised): 86 s on 16 vCPUs (AMD EPYC)."]}}